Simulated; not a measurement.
{"material": "A free film of polar orthorhombic (Pca2₁) HfO2 with (110) faces, 8 layers of cations thick, at its crystal's own lattice, with 1 × (HF taken up) on each face of the cell", "series": ["A free film of polar orthorhombic (Pca2₁) HfO2 with (110) faces, 8 layers of cations thick, at its crystal's own lattice, with both faces ended alike. What changes is the ending.", "A free film of HfO2 with faces that come from the fluorite cube's {110}, 8 layers of cations thick, at its crystal's own lattice, with 1 × (HF taken up) on each face of the cell. What changes is the phase and its face.", "A free film of a compound in the phase polar orthorhombic (Pca2₁) with (110) faces, 8 layers of cations thick, at its crystal's own lattice, with 1 × (HF taken up) on each face of the cell. What changes is the compound.", "A free film of polar orthorhombic (Pca2₁) HfO2 with (110) faces, 8 layers of cations thick, at its crystal's own lattice, with n × (HF taken up) on each face of the cell. What changes is the number n."], "method": "Plane-wave PAW DFT in VASP 6.6.1, with static nuclei and a 600 eV cutoff, on a neutral periodic film of Hf16O32F2H2 with 14 Å of vacuum and a dipole correction. It was cut from the crystal's r²SCAN+rVV10 structure (indexed on a cell of 5.225, 5.015 and 5.038 Å at 90.0°, 90.0° and 90.0°), with a face of 5.038 × 7.242 Å at 90.0°. Energies are on a 2×1 k-mesh that is shifted off Γ. Levels are on a 2×2 one with Γ, which can miss a band's edge, and so are HSE06's energies, as differences from r²SCAN+rVV10's. One-shot HSE06 is HSE06's energy and levels on r²SCAN+rVV10's orbitals, without self-consistency. There is no vibrational energy, substrate or electrode. The learned potential PET-MAD, with an electrostatic term of ours, relaxed 580 arrangements of a face on 2 cuts of the crystal, with the inside held, and then 58 whole films. With its steps, r²SCAN+rVV10 relaxed 2 structures, and this is the lowest that keeps the phase. The others ended +0.27 eV from it. No larger cell was searched, and no other phase unless the film fell into it. Every atom was free, with no symmetry. The other functionals' values are single points on that structure and on its crystal's. By our own marks, a film keeps its phase if at most a twentieth of its middle layers' bonds break, as few are new, and as vectors they lie within 0.35 Å of the crystal's on average. A bond that moves by over 1.2 Å counts as broken.", "known_errors": ["We have no measured energy for this sort of ending.", "The crystals' ionisation energies in HSE06, one-shot or self-consistent, against 9 from photoemission on oxides and GaN: 7% off on average (our mark is 10%), and 3 are too large in size; the changes between them are 71% off (mark 50%), and 24 of 27 go the right way. This missed our marks.", "A search with twice the effort, from another seed, found a lower form, by over 0.02 J/m², in 3 of 34 films with an ending or moved ions that keep their phase. The largest gain was 0.09 J/m², or 8% of their mean surface energy.", "The records give the forms so found, but a film with no such start may have missed as much.", "With hydrogen on the faces, the levels depend on which of several nearly tied arrangements is lowest. In 33 of our first 94 watered films with several forms, those within 0.1 eV of each other differed by over 0.5 eV in the vacuum's step, and by up to 1.9 eV, or 30% of an ionisation energy.", "In PBEsol, Quantum ESPRESSO's energies for each area differ from VASP's by 1.1% on average, in 82 of our bare films.", "On average over the 348 of our bare HfO2 films that had both, one-shot HSE06 differs from self-consistent HSE06 by 0.3% in the energy for each area, +0.05 eV (+0.6%) in the ionisation energy and +0.13 eV (+2.5%) in the gap.", "Another code, our DFT code, with its own PAW files, puts the polar, antipolar and tetragonal crystals' r²SCAN+rVV10 energies over the monoclinic's within 2.1 meV per cation of VASP's, and within 3.5%."], "thickness_at_the_crystal's_density_nm": 1.45, "r²SCAN+rVV10_phase": "Of the 78 bonds that its middle has as cut, it has broken 0, and it has made 0 new. As vectors they lie 0.06 Å from the crystal's. The coordination there is 6.8. So it keeps its phase.", "energies": {"about": "The film's energy over that of its crystal and the gases, for the area of its two faces, so it's their mean. The cell takes up 2 HF, as free molecules at 0 K.", "surface_energy_J_per_m2": {"r²SCAN+rVV10": 0.76, "r²SCAN": 0.546, "PBEsol": 0.507, "LDA": 0.59, "one-shot HSE06": 0.46, "HSE06": 0.455, "spread_as_percent_of_the_main_value": 40}, "the_compound's_usual_phase": "monoclinic (P2₁/c)", "the_film's_energy_over_that_phase's_crystal_and_the_gases_meV_per_cation": {"r²SCAN+rVV10": 261.1, "r²SCAN": 217.2, "PBEsol": 204.2, "LDA": 216.5, "one-shot HSE06": 202.9, "HSE06": 202.0}, "its_own_crystal's_part_of_that_meV_per_cation": {"r²SCAN+rVV10": 44.8, "r²SCAN": 61.7, "PBEsol": 60.0, "LDA": 48.6, "one-shot HSE06": 71.9, "HSE06": 72.4}, "coverage": "2.74 × (HF taken up) per nm²", "energy_of_the_change_from_the_bare_film_eV": {"for": "each (HF taken up)", "r²SCAN+rVV10": -2.991, "r²SCAN": -2.906, "PBEsol": -2.677, "LDA": -2.922, "one-shot HSE06": -2.759, "HSE06": -2.755, "methods_agree_on_the_sign": "yes"}}, "r²SCAN+rVV10_stress": {"about": "The film's stress beyond its crystal's, as the mean of its two faces. It's positive where a face would shrink, and x is along the cell's first axis.", "surface_stress_N_per_m": {"xx": -1.93, "yy": 0.78, "xy": -0.01}}, "r²SCAN+rVV10_polarisation": {"cations'_mean_shift_against_the_anions_along_x_y_and_the_normal_A": {"in_the_crystal": [-0.287, 0.0, 0.0], "in_the_film's_middle": [-0.273, 0.0, 0.0]}, "about_that_shift": "The film's is the crystal's, plus the mean change in each middle cation's offset from the centre of the 8 anions that are its nearest in the unstrained crystal.", "that_shift_in_the_middle_along_the_crystal's_as_percent_of_it": 95}, "levels_eV": {"the_top's_vacuum_over_the_bottom's": {"r²SCAN+rVV10": 0.0, "r²SCAN": 0.0, "PBEsol": 0.01, "LDA": 0.01, "HSE06": 0.0}, "about_the_edges": "Against the vacuum beside each face. The film's own edges are its last filled and first empty levels, wherever in the film they lie. The crystal's edges are those of the bulk, placed by the mean potential at the middle layers' cations, so they leave out surface states and confinement.", "the_film's_own_edges": {"r²SCAN+rVV10": {"top": {"ionisation_energy": 7.43, "electron_affinity": 2.66}, "bottom": {"ionisation_energy": 7.43, "electron_affinity": 2.66}, "gap": 4.77}, "one-shot HSE06": {"top": {"ionisation_energy": 8.19, "electron_affinity": 2.2}, "bottom": {"ionisation_energy": 8.19, "electron_affinity": 2.2}, "gap": 5.99}, "HSE06": {"top": {"ionisation_energy": 8.2, "electron_affinity": 2.32}, "bottom": {"ionisation_energy": 8.2, "electron_affinity": 2.32}, "gap": 5.87}}, "the_crystal's_edges": {"r²SCAN+rVV10": {"top": {"ionisation_energy": 7.65, "electron_affinity": 2.64}, "bottom": {"ionisation_energy": 7.65, "electron_affinity": 2.64}, "gap": 5.01}, "one-shot HSE06": {"top": {"ionisation_energy": 8.4, "electron_affinity": 2.13}, "bottom": {"ionisation_energy": 8.4, "electron_affinity": 2.13}, "gap": 6.27}, "HSE06": {"top": {"ionisation_energy": 8.42, "electron_affinity": 2.24}, "bottom": {"ionisation_energy": 8.42, "electron_affinity": 2.24}, "gap": 6.18}}, "change_in_the_crystal's_ionisation_energy_from_the_bare_film_as_the_faces'_mean": {"r²SCAN+rVV10": 1.41, "one-shot HSE06": 1.41, "HSE06": 1.5, "methods_agree_on_the_sign": "yes"}}, "r²SCAN+rVV10_structure": {"about": "Coordinations are Hoppe's effective ones, with their weighted bond lengths. An anion's charge is Bader's, with its hydrogens'. A face's anions are those down to 1.2 Å under its outer layer of cations.", "space_group_within_0.05_A": "P2_1", "its_cut_leaves_two_like_faces": true, "the_crystal": {"coordination": 6.8, "bond_A": 2.131, "bader_charge_e": 2.66, "anions": ["4 O on 3 cations at 2.10 Å, -1.32 e", "4 O on 4 cations at 2.17 Å, -1.34 e"]}, "layers_of_cations_from_the_top": {"coordination": [5.9, 6.6, 6.8, 6.8, 6.8, 6.8, 6.6, 5.9], "bond_A": [2.078, 2.124, 2.125, 2.13, 2.13, 2.125, 2.124, 2.078], "bader_charge_e": [2.64, 2.66, 2.66, 2.66, 2.66, 2.66, 2.66, 2.64]}, "spacings_between_them_A": [1.449, 2.117, 1.541, 2.07, 1.541, 2.117, 1.448], "their_changes_from_the_crystal's_percent": [-7.8, 3.4, -1.9, 1.1, -1.9, 3.4, -7.8], "each_face's_anions_and_any_foreign_ones_inside": {"top": ["1 F on 1 cation at 1.95 Å, -0.73 e", "4 O on 3 cations at 2.09 Å, -1.30 e", "1 OH on 2 cations at 2.18 Å, -0.68 e"], "bottom": ["1 F on 1 cation at 1.95 Å, -0.73 e", "4 O on 3 cations at 2.09 Å, -1.30 e", "1 OH on 2 cations at 2.18 Å, -0.68 e"]}, "cell_A": [[5.038, 0.0, 0.0], [0.0, 7.242, 0.0], [0.0, 0.0, 30.1]], "fractional_positions": {"F": "0.8424 0.8379 0.7667; 0.3412 0.4068 0.2333", "H": "0.0916 0.0496 0.7424; 0.5923 0.1946 0.2576", "O": "0.0889 0.1401 0.7188; 0.5017 0.5117 0.7162; 0.9838 0.5068 0.7080; 0.5846 0.0130 0.6951; 0.0943 0.8058 0.6744; 0.4922 0.3016 0.6448; 0.9917 0.2726 0.6446; 0.5853 0.6959 0.6442; 0.4949 0.0046 0.5973; 0.0977 0.6044 0.5966; 0.9959 0.9833 0.5928; 0.6052 0.4866 0.5674; 0.1073 0.2792 0.5528; 0.4938 0.7804 0.5273; 0.6074 0.1558 0.5243; 0.9939 0.7633 0.5231; 0.4940 0.4811 0.4770; 0.1075 0.0885 0.4757; 0.9938 0.4639 0.4728; 0.6075 0.9652 0.4473; 0.1050 0.7577 0.4327; 0.4960 0.2611 0.4073; 0.5975 0.6400 0.4035; 0.9950 0.2397 0.4028; 0.0852 0.5482 0.3559; 0.4920 0.9718 0.3555; 0.9924 0.9427 0.3552; 0.5946 0.4386 0.3256; 0.0844 0.2313 0.3048; 0.4839 0.7374 0.2920; 0.0017 0.7327 0.2840; 0.5890 0.1043 0.2813", "Hf": "0.7475 0.7412 0.7083; 0.7390 0.2854 0.6998; 0.2474 0.5337 0.6583; 0.2518 0.0438 0.6536; 0.7461 0.2368 0.5872; 0.7442 0.7547 0.5840; 0.2441 0.0102 0.5364; 0.2431 0.5290 0.5324; 0.7431 0.7153 0.4677; 0.7440 0.2341 0.4636; 0.2444 0.4896 0.4160; 0.2461 0.0075 0.4129; 0.7521 0.2005 0.3465; 0.7474 0.7106 0.3418; 0.2392 0.9589 0.3003; 0.2475 0.5031 0.2917"}}, "run_times": ["a crystal's r²SCAN+rVV10 relaxation in VASP, with steps from PET-MAD (12 atoms): 430 s on 8 vCPUs (AMD EPYC).", "a search of the faces with the learned potential PET-MAD, 7 runs (48 to 52 atoms): 126 to 264 s each on 16 vCPUs (AMD EPYC, Intel Xeon).", "a film's r²SCAN+rVV10 relaxation in VASP, with steps from PET-MAD, 3 runs (48 to 52 atoms): 416 to 691 s each on 16 vCPUs (AMD EPYC).", "relaxations with the learned potential PET-MAD, 6 runs (48 to 52 atoms): 26 to 71 s each on 8 vCPUs (AMD EPYC, Intel Xeon).", "a film's single points in VASP, in r²SCAN+rVV10, r²SCAN, PBEsol and the LDA, with Bader's charges by critic2, 2 runs (48 to 52 atoms): 598 to 812 s each on 16 vCPUs (AMD EPYC).", "a film's one-shot HSE06 single point in VASP, after one in r²SCAN+rVV10, 2 runs (48 to 52 atoms): 619 to 734 s each on 16 vCPUs (AMD EPYC).", "a film's HSE06 single point in VASP, after one in r²SCAN+rVV10, 2 runs (48 to 52 atoms): 3,309 to 4,843 s each on 32 vCPUs (Intel Xeon).", "a crystal's single points in VASP, in r²SCAN+rVV10, r²SCAN, PBEsol and the LDA, with Bader's charges by critic2, 2 runs (12 atoms): 138 to 257 s each on 8 vCPUs (AMD EPYC, Intel Xeon).", "a crystal's one-shot HSE06 single point in VASP, after one in r²SCAN+rVV10, 3 runs (12 atoms): 124 to 135 s each on 8 vCPUs (AMD EPYC, Intel Xeon).", "a crystal's HSE06 single point in VASP, after one in r²SCAN+rVV10, 3 runs (12 atoms): 583 to 1,012 s each on 32 vCPUs (AMD EPYC).", "a crystal's r²SCAN+rVV10 relaxation in VASP, with steps from PET-MAD (12 atoms): 473 s on 16 vCPUs (AMD EPYC).", "a crystal's single points in VASP, in r²SCAN+rVV10, r²SCAN, PBEsol and the LDA, with Bader's charges by critic2 (12 atoms): 176 s on 16 vCPUs (AMD EPYC).", "a molecule's r²SCAN+rVV10 relaxation in VASP, and its single points in the other functionals (2 atoms): 496 s on 16 vCPUs (AMD EPYC)."]}